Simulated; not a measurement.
{"formula": "Ba2RhIr3Sn4", "space_group": "P-4m2", "property": "Mössbauer parameters", "of": {"nucleus": "119Sn"}, "method": {"name": "r²SCAN", "program": "our DFT code", "known_error": "In our tests its isomer shifts missed 27 measured ones by 0.12 mm/s on average, and its splittings were typically a quarter off, and too large for tin(II)."}, "notes": ["The parameters are for atoms at rest. Velocities are for the γ ray of 23.87 keV. The splitting has the sign of eQVzz, for the excited level's tabulated quadrupole moment Q of −132 mb (Stone, IAEA, INDC(NDS)-0833, 2021). A site's number counts its element's sites in the structure's order.", "The isomer shift is against CaSnO₃ or SnO₂, from the density at the nucleus by a straight line that is fitted to the measured shifts of 27 sites. How well it ranks similar crystals hasn't been tested.", "Spin–orbit coupling is left out, which can move the gradients at and beside Ir and Sn. In our tests it moved some heavy elements' by next to nothing, and Bi's in Bi₂Se₃ by over half."], "values": {"sites": {"Sn1": {"isomer_shift_mm_per_s": 1.74, "quadrupole_splitting_mm_per_s": 0.68, "Vzz_1e21_V_per_m2": -8.21, "asymmetry": 0, "Vzz_axis": "along c"}, "Sn2": {"isomer_shift_mm_per_s": 1.74, "quadrupole_splitting_mm_per_s": 0.62, "Vzz_1e21_V_per_m2": -7.54, "asymmetry": 0, "Vzz_axis": "along c"}, "Sn3": {"isomer_shift_mm_per_s": 1.7, "quadrupole_splitting_mm_per_s": 0.67, "Vzz_1e21_V_per_m2": -7.77, "asymmetry": 0.52, "Vzz_axis": "along c (towards a neighbouring Ir)"}}, "mean_isomer_shift_mm_per_s": 1.72}, "structure": {"cell": {"a": 4.628, "c": 10.881}, "sites": [["Ba", "2g", 0, 0.5, 0.2457], ["Rh", "1a", 0, 0, 0], ["Ir", "1b", 0.5, 0.5, 0], ["Ir", "2g", 0, 0.5, 0.6276], ["Sn", "1c", 0.5, 0.5, 0.5], ["Sn", "1d", 0, 0, 0.5], ["Sn", "2g", 0, 0.5, 0.8772]], "relaxed_in": "r²SCAN", "starting_structure": "a calculated one from the Alexandria database"}, "ground_state": {"method": "r²SCAN", "program": "our DFT code", "energy_above_hull_meV_per_atom": 6, "magnetic_order": "none"}, "repeats": [{"of": "a Mössbauer calculation", "report": ["Mössbauer parameters of ¹¹⁹Sn, by VASP in r²SCAN, for the crystal at rest and without moments. Every atom is held where it was in our DFT code's calculation of the quadrupole splitting.", "Sn1: quadrupole splitting +0.67 mm/s, from Vzz = −8.12 along c and η = 0.", "Sn2: quadrupole splitting +0.62 mm/s, from Vzz = −7.48 along c and η = 0.", "Sn3: quadrupole splitting +0.61 mm/s, from Vzz = −7.12 along c (towards a neighbouring Ir) and η = 0.50.", "Vzz is in 10²¹ V/m², and the splitting is for Q = −132 mb.", "Spin–orbit coupling is left out, which can move the gradients at and beside Ir and Sn.", "By ABINIT in r²SCAN, with every atom held where it was in our DFT code's calculation, the isomer shift of ¹¹⁹Sn is +1.74 mm/s at Sn1, +1.75 mm/s at Sn2 and +1.70 mm/s at Sn3, with a mean of +1.72. ABINIT freezes the core electrons, so it has a straight-line calibration of its own, which misses 27 measured sites by 0.12 mm/s on average.", "ABINIT's shift is for our DFT code's structure, and comes from a line of its own, fitted to nearly the same measured crystals. The number of sites follows from the structure, which the repeat holds, so it isn't checked."]}], "notes_on_the_results": {"notes": ["By Löwdin's projections, Sn1's valence shell holds 1.36 s and 2.56 p electrons, of which the p orbital along the axis of Vzz holds 0.93 electrons, and the two across it 0.81 each on average; Sn2's valence shell holds 1.36 s and 2.56 p electrons, of which the p orbital along the axis of Vzz holds 0.93 electrons, and the two across it 0.81 each on average; Sn3's valence shell holds 1.35 s and 2.69 p electrons, of which the p orbital along the axis of Vzz holds 0.96 electrons, and the two across it 0.87 each on average. These counts move charge from anions to cations, so they compare only between sites with like neighbours, and to about 0.03 electron. In our tests an imbalance of under 0.2 electron followed the gradient poorly. In a few test crystals an s electron was worth about +3.6 mm/s of shift, and a p electron −0.4."]}, "run_times": {"this_property": ["Our DFT code, r²SCAN single point with electric field gradients (10 atoms, 1,620 k-points): 26 s on 16 vCPUs (AMD EPYC).", "Our DFT code, r²SCAN single point with electric field gradients (10 atoms, 784 k-points): 61 s on 4 vCPUs (AMD EPYC).", "Our DFT code, r²SCAN single point (10 atoms, 384 k-points): 56 s on 4 vCPUs (AMD EPYC).", "Together these used 15 vCPU-minutes."]}}